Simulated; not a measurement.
{"formula": "TlCr5S8", "space_group": "C2/m", "property": "electric field gradients and quadrupole couplings", "method": {"name": "r²SCAN", "program": "dft", "known_error": "In our tests on 74 crystals, none a known magnet or with a U, 83 quadrupole couplings lay typically 10% from the measured ones, but small ones can be far off, and in four salts with nearly degenerate d orbitals Fe's Mössbauer splittings were mostly 1.6 to 3 times too large."}, "notes": ["The gradients are for atoms at rest. Vzz is the tensor's principal value of largest size. A coupling is the size of eQVzz/h, for the isotope's tabulated quadrupole moment Q (Stone, IAEA, INDC(NDS)-0833, 2021). A site's number counts its element's sites in the structure's order.", "Spin–orbit coupling is left out, which can move the gradients at and beside Tl. In our tests it moved some heavy elements' by next to nothing, and Bi's in Bi₂Se₃ by over half.", "We haven't compared a gradient at Tl with measurement, so the known error doesn't cover it.", "The gradients are those of the magnetic state, whose order, uneven filling of the orbitals or slight distortion can give a site a gradient or an asymmetry that the structure's symmetry forbids. Where it makes a site's atoms differ, the largest is given. An NQR line leaves out the hyperfine field of that order, which would split it.", "The remaining notes are on the crystal's structure and ground state.", "r²SCAN can choose the wrong magnetic order, or give one to a crystal that really has none."], "caution": "Some of these results are doubtful; see the notes after them.", "structure": {"cell": {"a": 17.769, "b": 3.48, "c": 8.686, "beta": 104.87}, "sites": [["Tl", "2a", 0, 0, 0], ["Cr", "2d", 0, 0.5, 0.5], ["Cr", "4i", 0.1573, 0, 0.4794], ["Cr", "4i", 0.2051, 0, 0.8326], ["S", "4i", 0.0745, 0, 0.6547], ["S", "4i", 0.2615, 0, 0.3448], ["S", "4i", 0.3292, 0, 0.0138], ["S", "4i", 0.4142, 0, 0.6737]], "relaxed_in": "r²SCAN", "starting_structure": "a calculated one from the Materials Project"}, "values": {"sites": {"Tl": {"Vzz_1e21_V_per_m2": -6.23, "asymmetry": 0.17}, "Cr1": {"Vzz_1e21_V_per_m2": -2.22, "asymmetry": 0.42, "isotope": "53Cr", "quadrupole_coupling_size_MHz": 8.05, "highest_NQR_line_MHz": 4.14}, "Cr2": {"Vzz_1e21_V_per_m2": -0.62, "asymmetry": 0.09, "isotope": "53Cr", "quadrupole_coupling_size_MHz": 2.26, "highest_NQR_line_MHz": 1.13}, "Cr3": {"Vzz_1e21_V_per_m2": -1.4, "asymmetry": 0.23, "isotope": "53Cr", "quadrupole_coupling_size_MHz": 5.09, "highest_NQR_line_MHz": 2.57}, "S1": {"Vzz_1e21_V_per_m2": 2.47, "asymmetry": 0.04, "Vzz_axis": "towards a neighbouring Cr", "isotope": "33S", "quadrupole_coupling_size_MHz": 4.15, "highest_NQR_line_MHz": 2.07}, "S2": {"Vzz_1e21_V_per_m2": -2.19, "asymmetry": 0.25, "Vzz_axis": "at 62° to its shortest bond (to Cr)", "isotope": "33S", "quadrupole_coupling_size_MHz": 3.68, "highest_NQR_line_MHz": 1.86}, "S3": {"Vzz_1e21_V_per_m2": -1.88, "asymmetry": 0.9, "Vzz_axis": "at 62° to its shortest bond (to Cr)", "isotope": "33S", "quadrupole_coupling_size_MHz": 3.15, "highest_NQR_line_MHz": 1.77}, "S4": {"Vzz_1e21_V_per_m2": 2.33, "asymmetry": 0.86, "Vzz_axis": "along b", "isotope": "33S", "quadrupole_coupling_size_MHz": 3.9, "highest_NQR_line_MHz": 2.18}}}, "ground_state": {"method": "r²SCAN", "program": "dft", "energy_above_hull_meV_per_atom": 0, "magnetic_order": "antiferromagnetic"}, "notes_on_the_results": {"notes": ["By Löwdin's projections, S1's p orbital along the axis of Vzz holds 1.54 electrons, and the two across it 1.58 each on average; S2's p orbital along the axis of Vzz holds 1.62 electrons, and the two across it 1.58 each on average; S4's p orbital along the axis of Vzz holds 1.51 electrons, and the two across it 1.57 each on average. These counts move charge from anions to cations, so they compare only between sites with like neighbours, and to about 0.03 electron. In our tests an imbalance of under 0.2 electron followed the gradient poorly.", "Where the asymmetry is near 1, Vzz's sign and axis say little.", "The remaining notes are on the crystal's structure and ground state.", "Against the structure on which the magnetic orders were first compared, the lowest one's relaxation strains the crystal by up to 1.4% and shifts atoms by up to 0.09 Å.", "Without a U, the gap in r²SCAN of a compound with moments on an open d shell can be several times too narrow."]}, "run_times": {"this_property": ["r²SCAN single point with electric field gradients (28 atoms, 96 k-points, spin-polarised): 55 s on 16 vCPUs (AMD EPYC).", "r²SCAN single point (28 atoms, 96 k-points, spin-polarised): 1.7 min on 16 vCPUs (AMD EPYC).", "Together these used 41 vCPU-minutes."]}}